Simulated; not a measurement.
{"formula": "Ca2LaPd", "space_group": "Pnma", "property": "orbital make-up of the electronic states", "method": {"name": "r²SCAN, with Löwdin's projections of the states", "program": "our DFT code", "known_error": "In our tests on 61 crystals, our DFT code and VASP agreed within 0.05 eV on a centre and 1 point on a share nine times in ten, but another choice of orbitals often changes a share by 10 to 60% of itself, and typically moves a centre by 0.1 eV, or by 0.3 for an early metal's d and 0.7 for a metal's p."}, "notes": ["Our DFT code projects the states on free atoms' orbitals, made orthogonal by Löwdin's method, and our own script averages over energy, so counts and shares are approximate.", "A shell's centre is the mean energy of the middle 80% of its filled states, over all its element's atoms, and its marks are the means around their 10% and 90% points. Its count includes its share of the bonds, so a formally empty shell has one too.", "Energies are from the Fermi level, and states are counted down to −12 eV, or −17 for La 5d. A shell may have gaps between its marks, so its centre is a mean and needn't be a level. Weight in a distant band can pull a mark far out, and the centre too.", "Densities of states are of both spins, and are converged to about 5%, except beside narrow peaks and in dips. Those at the Fermi level are averaged over about 0.1 eV, so beside a steep edge they take in its tail.", "The rest of the states lies in shells that aren't named, such as most elements' outer s, or in no orbital, as between the atoms. Most metals' empty p shells aren't projected on, so their neighbours' counts and shares take in part of that weight.", "The empty d shell of Ca is projected on for the shares, and not for the counts.", "The d shells of Ca and La are wide enough to take in part of the neighbours' states, so their weight in the filled states and at the Fermi level can be too high.", "The f shell of La is empty in the free atom, so its count is mixed in from other states, and its weight in the filled states and at the Fermi level depends much on the projection."], "caution": "The crystal's structure or ground state is in some doubt; see the notes after the results.", "values": {"filled_shells": {"La 5d": {"electrons_per_atom": 2.5, "centre_eV": -1.26, "lower_mark_eV": -3.5, "upper_mark_eV": -0.1}, "La 4f": {"electrons_per_atom": 0.1, "centre_eV": -2.05, "lower_mark_eV": -3.5, "upper_mark_eV": -0.1}, "Pd 4d": {"electrons_per_atom": 9.4, "centre_eV": -3.34, "lower_mark_eV": -3.6, "upper_mark_eV": -3.0}}, "states_at_the_fermi_level_per_eV_per_atom": 0.96, "mean_states_per_eV_per_atom_in_ranges_from_the_fermi_level": {"−1.5 to 0 eV": 0.68, "−0.3 to 0 eV": 0.83, "0 to 0.3 eV": 1.13, "0 to 1.5 eV": 1.31}, "shares_at_the_fermi_level_percent": {"La 5d": 47, "Ca 3d": 26, "Pd 4d": 3, "La 4f": 3, "the rest": 22}, "states_at_the_fermi_level_per_eV_per_atom_of_its_element": {"Ca 3d": 0.51, "La 5d": 1.79, "La 4f": 0.098, "Pd 4d": 0.11}}, "structure": {"cell": {"a": 7.609, "b": 10.207, "c": 6.635}, "sites": [["Ca", "8d", 0.1734, 0.0679, 0.1659], ["La", "4c", 0.0422, 0.25, 0.6434], ["Pd", "4c", 0.3777, 0.25, 0.4553]], "relaxed_in": "r²SCAN", "starting_structure": "a calculated one from the Alexandria database"}, "ground_state": {"method": "r²SCAN", "program": "our DFT code", "energy_above_hull_meV_per_atom": 36, "magnetic_order": "ferromagnetic", "kind_of_order_is_decided_in_this_method": false}, "notes_on_the_results": {"notes": ["Within 1.5 eV of the Fermi level the density of states, per eV and atom and averaged over about 0.1 eV, is highest (2.27) at +1.45 eV. Within 1.5 eV of the Fermi level it is lowest (0.50) at the lower end of that range.", "The remaining notes are on the crystal's structure and ground state.", "The magnetic order is undecided, since a rougher run with opposed spins, which are slight within the atomic spheres, ended near or below parallel spins and wasn't followed up. DFT often gives a metal weak moments that the real one lacks, so this one's may not be real."]}, "run_times": {"this_property": ["Our DFT code, r²SCAN single point with density of states, 2 runs (16 atoms, 120 k-points, 630-point k-mesh for the density of states, spin-polarised): 3.8 to 9.6 min each on 16 vCPUs (Intel Xeon).", "Of these, the runs added for the analysis of the shells (methods run: r²SCAN) used 2.6 vCPU-hours.", "Of these, the runs added for the analysis of the Fermi level (methods run: r²SCAN) used 61 vCPU-minutes.", "A calculation may also rest on runs that weren't added for it."]}}